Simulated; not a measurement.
{"formula": "AgAuSn2Te4", "space_group": "P2/m", "property": "electric field gradients and quadrupole couplings", "method": {"name": "r²SCAN+rVV10", "program": "dft", "known_error": "These runs use's own PAW data, which differ from the ground state's."}, "notes": ["The gradients are for atoms at rest. Vzz is the tensor's principal value of largest size. A coupling is the size of eQVzz/h, for the isotope's tabulated quadrupole moment Q (Stone, IAEA, INDC(NDS)-0833, 2021). A site's number counts its element's sites in the structure's order.", "Spin–orbit coupling is left out, which can move the gradients at and beside Au, Sn and Te. In our tests it moved some heavy elements' by next to nothing, and Bi's in Bi₂Se₃ by over half."], "structure": {"cell": {"a": 7.294, "b": 4.253, "c": 7.389, "beta": 110.03}, "sites": [["Ag", "1a", 0, 0, 0], ["Au", "1f", 0, 0.5, 0.5], ["Sn", "1e", 0.5, 0.5, 0], ["Sn", "1g", 0.5, 0, 0.5], ["Te", "2m", 0.2341, 0, 0.742], ["Te", "2n", 0.2364, 0.5, 0.2465]], "relaxed_in": "r²SCAN+rVV10", "starting_structure": "a calculated one from the Alexandria database"}, "values": {"sites": {"Ag": {"Vzz_1e21_V_per_m2": 0.82, "asymmetry": 0.27}, "Au": {"Vzz_1e21_V_per_m2": 1.97, "asymmetry": 0.35, "Vzz_axis": "at 61° to its shortest bond (to Te)", "isotope": "197Au", "quadrupole_coupling_size_MHz": 26.0, "highest_NQR_line_MHz": 13.3}, "Sn1": {"Vzz_1e21_V_per_m2": -0.64, "asymmetry": 0.09}, "Sn2": {"Vzz_1e21_V_per_m2": 1.01, "asymmetry": 0.39}, "Te1": {"Vzz_1e21_V_per_m2": -8.87, "asymmetry": 0.16}, "Te2": {"Vzz_1e21_V_per_m2": 7.8, "asymmetry": 0.08}}}, "ground_state": {"method": "r²SCAN+rVV10", "program": "dft", "energy_above_hull_meV_per_atom": 23, "magnetic_order": "none"}, "notes_on_the_results": {"notes": ["By Löwdin's projections in the DFT code, Au's d orbitals hold 9.73 electrons, and dxy + dx²−y² − (dxz + dyz)/2 − dz² is −0.01, with z along the axis of Vzz. These counts move charge from anions to cations, so they compare only between sites with like neighbours, and to about 0.03 electron. A positive imbalance makes Vzz more positive, but uneven p orbitals, which aren't counted, often outweigh it.", "The gradient at Au is less sure than the known error says. Those of linear gold(I) were 11 to 38% too small, and those of square-planar gold(III) up to 1.9 mm/s off, most of all where the measured one is near zero.", "At Ag, Sn1, Sn2, Te1 and Te2, a coarser mesh of k-points may change the gradient by up to a quarter, or by 0.04 × 10²¹ V/m² where it is small."]}, "run_times": {"this_property": ["r²SCAN+rVV10 single point with electric field gradients (8 atoms, 1,920 k-points): 41 s on 16 vCPUs (Intel Xeon).", "r²SCAN+rVV10 single point with electric field gradients on a coarser k-mesh as a check (8 atoms, 864 k-points): 4.7 min on 4 vCPUs (Intel Xeon).", "r²SCAN+rVV10 single point (8 atoms, 384 k-points): 18 s on 16 vCPUs (AMD EPYC).", "Together these used 35 vCPU-minutes."]}}